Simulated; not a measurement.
{"title": "A matched pair for the selective deposition of Si₃N₄: Si₂Cl₆, with no inhibitor, on Cu(111) and on SiOCH", "precursor": "Si₂Cl₆ [hexachlorodisilane]", "series": ["Selective deposition: each precursor, with no inhibitor, on two surfaces. The first is bare Cu(111), and the second is methylated amorphous SiO₂ (a model of SiOCH), with 2.8 Si–CH₃ and 1.4 OH per nm²"], "method": "Plane-wave PAW DFT, on periodic slabs. Learned potentials quenched any glass and proposed the poses and paths, and r²SCAN+rVV10 refined the lowest, so it gives the structures, bond lengths and charges. The other functionals' energies are single points on those structures, with hybrids only where the slab has a gap. A lower pose or path may exist, and only a few sorts of first reaction were searched.", "known_errors": "Such calculations failed our test of whether they predict a measured selectivity. A kinetic rule, which we fixed beforehand, turned their energies into a call of growth on one surface, on the other, or with no selectivity. It was right for 22 of 50 published cases (44%), where always saying “no selectivity” is right for 25. Of the 25 selective cases it got 6 and had 3 backwards, and it called 9 of the other 25 selective. Where all the functionals agreed it was right for 19 of 38. On 24 further cases it got 11, as does that same guess. This tests the slabs, the energies and that rule together, and says nothing of any one energy's accuracy. The simpler comparisons of rates that are given here weren't tested themselves, and neither they nor the methods' agreement should be read as a forecast of whether or where a film grows. Each surface is one small, ideal patch, which is taken to stay as it is. A rate is that of the most reactive site that was found, however scarce, so a face with few such sites can seem as reactive as one with many. Steps, grain boundaries, dirt, later reactions, the precursor's decomposition in the gas and the growth of nuclei are left out, so a ratio of first steps' rates isn't a film's selectivity. This method's transition states missed our check against measurements: r²SCAN+rVV10 put 18 of 19, mostly of small molecules on silicon and metals, lower against the gas than experiments do, and was off by 0.38 eV on average (76% of their mean size, or 3.7 decades in a rate at 250 °C), and rev-vdW-DF2 by 0.30 eV (59%). A second check judged r²SCAN+rVV10's mean errors by pass marks that we fixed beforehand. Its measurements are mostly of small molecules, and its desorptions mostly of weakly bound ones, near 200 K. The 55 free-energy barriers to desorption from metals were 22% off, mostly too high, which passes, but is no better than guessing one value for all (rev-vdW-DF2 was 30% off, mostly too low, and misses). Without Au and Ag r²SCAN+rVV10's error is 32%, which would miss. The 31 on bare oxides and graphite were 18% off, which passes (rev-vdW-DF2 was 29% off, and misses). The 20 prefactors of desorption were 1.5 decades off, mostly too high, which only just passes, but is no better than guessing one value for all. The 16 free-energy barriers to a first reaction on metals were 26% off, mostly too low, which misses (rev-vdW-DF2 was 26% off, mostly too low, and misses). The 14 free-energy barriers to a layer's decomposition on metals were 51% off, mostly too high, which misses, and is no better than guessing one value for all (rev-vdW-DF2 was 50% off, and misses). The worst was four times too high, in a perfect layer that left its fragments no free site, and 3 more layers gave no value. The 10 chances that a precursor reacts at a collision were 4.2 decades off, too high in 8, which misses, and is no better than guessing one value for all (rev-vdW-DF2 was 4.0 decades off, too high in 8, and misses). About half of those references are our estimates from the dose that saturates a face, whereas the calculation is for its best site. The 12 chances that H₂ or CH₄ reacts at a collision with a metal were 1.6 decades off, too high in 12, which passes (rev-vdW-DF2 was 1.0 decades off, too high in 10, and passes). The 43 full layers' densities were 27% off, which misses. On metals the outcome was right for 42 of 43 molecules that react on heating, and 18 of 27 that leave whole, which misses. Another 5 of its slowest cases hadn't ended. No rate was checked for a precursor of Mo, Ru or Hf, on a native oxide, or for any precursor on a layer. The SiOCH slab may not be in its lowest form. ", "definitions": "Energies are electronic ones, in eV, with no zero-point term. A binding energy, a top and a reaction energy count from the surface and the molecule apart, and are negative where they lie lower. A reaction's top is its highest saddle, or what stands in for one, and its products may lie higher still. Its barrier is that top above the whole molecule's bound state, as it's given. No barrier was searched between that state and the gas or a path's start, so the desorption barrier is taken as the binding's size. A reaction's values are those of the site where its path was followed, and its product may lie lower at another. A table of the fastest reaction's rates takes each method's own fastest at each temperature. A star marks what is bound to the surface, and ·H a molecule or ligand that has taken up a hydrogen.", "rates": {"about": "Rates are by transition-state theory, from each named method's energies on r²SCAN+rVV10's structures, with a value for each temperature. The spread is the range of the methods' logarithms. rev-vdW-DF2 and optB88-vdW are close kin, so their agreement shows little. Gases are ideal, with their translation, rigid rotation, symmetry number and spin. Calculated vibrations are r²SCAN+rVV10's harmonic ones, of the whole molecule and of the surface's light atoms that it engages. A small imaginary one counts as real, and any under 50 cm⁻¹ is raised to that. Estimated vibrations come from a rule of ours, which turns a gas's rigid motions into soft vibrations and is fitted to calculated ones, so their prefactors are only typical ones. On 919 calculated states, most of them outside that fit, it misses the free energy's thermal part by 12% on average (about 13-fold in a rate at 280 °C), and by far more with bulky ligands, so it's shifted to match a like calculated state where there is one. Every site is taken to cover 0.2 nm², to match the calculated one, to ignore its neighbours and to trap each molecule that strikes it while it's empty. Desorption follows from that by detailed balance. “At once” marks a constant over kT/h, about 10¹³ s⁻¹, where this theory fails and no spread is given. A reaction's rate is how fast an unreacted site is converted for good, if that were its only reaction. A product can fall back until its by-product leaves, or until a further step uses it up, which is assumed to take a second. Only the time that a site spends unreacted is counted, so a rate can exceed that step's. The rate includes the wait for a molecule, so it can't exceed the collisions, and methods that all reach that limit may still differ on the barrier. Tunnelling, other conformers and a weakly bound molecule's free gliding are left out, so the spread isn't the whole error. These are single steps on an ideal face, and not rates of growth.", "celsius": [250, 400, 550], "pressures_Pa": {"precursor": 10}}, "surfaces": {"Cu(111)": {"is": "bare Cu(111)", "work_function_eV": {"r²SCAN+rVV10": 4.93}}, "SiOCH": {"is": "methylated amorphous SiO₂ (a model of SiOCH), with 2.8 Si–CH₃ and 1.4 OH per nm²", "note": "This is one patch of 1.5 nm² of one glass, whose sites differ from each other and from other patches'. It has strained small rings, and hollows about 5 Å deep. Its methyls are all on top, where a real low-k film also has them inside, and often pores.", "slab's_band_edges_from_the_vacuum_eV": {"r²SCAN+rVV10": {"highest_filled": -7.73, "lowest_empty": -1.43}, "HSE06-D3(BJ)": {"highest_filled": -8.57, "lowest_empty": -1.24}}}}, "precursor_on_the_clean_surfaces": {"Cu(111)": {"cell": "0.88 nm², 64 atoms before the gas, 4×4 k-points and 510 eV", "doubts": ["Some of these results are doubtful; see the notes after them."], "whole_molecule": {"held_by": "no bond or hydrogen bond, going by distances", "shortest_distances_Å": {"its Cl to the face's Cu": 3.2}, "bader_charge_of_the_bound_molecule_e": -0.06, "binding_energy_eV": {"r²SCAN+rVV10": -0.68, "rev-vdW-DF2": -0.49, "optB88-vdW": -0.68, "spread": "0.19 eV (28%)"}, "vibrations": "calculated", "desorption": {"log10_prefactor_per_second_at_400_C": 16.7, "log10_rate_constant_per_second": {"r²SCAN+rVV10": [11.5, 12.7, "at once"], "rev-vdW-DF2": ["at once", "at once", "at once"], "optB88-vdW": [11.5, 12.7, "at once"]}}}, "fastest_reaction_by_r²SCAN+rVV10_at_400_C": {"equation": "Si₂Cl₆ → Si(SiCl₃)Cl₂* + Cl*", "doubts": ["Some of these results are doubtful; see the notes after them."], "sort": "scission of its Si–Cl bond", "lengths_at_its_top_Å": {"Si–Cl, parting": 2.15}, "bader_charge_of_the_gas's_atoms_at_its_end_e": -0.82, "barrier_eV": {"r²SCAN+rVV10": 0.67, "rev-vdW-DF2": 0.75, "optB88-vdW": 0.81, "spread": "0.14 eV (21%)"}, "top_eV": {"r²SCAN+rVV10": -0.01, "rev-vdW-DF2": 0.26, "optB88-vdW": 0.14, "spread": "0.27 eV"}, "reaction_energy_eV": {"r²SCAN+rVV10": -2.04, "rev-vdW-DF2": -1.45, "optB88-vdW": -1.52, "spread": "0.59 eV (29%)"}, "vibrations": "calculated and estimated", "log10_prefactor_per_second_at_400_C": 12.8, "notes_on_the_results": {"doubts": ["Its reaction energy is that of a lower form of the product, to which no way was calculated."]}}, "log10_rate_of_the_fastest_reaction_per_site_per_second": {"r²SCAN+rVV10": [-0.9, -0.7, -0.8], "rev-vdW-DF2": [-3.4, -2.8, -4.1], "optB88-vdW": [-2.2, -2.0, -3.6], "spread": [2.5, 2.1, 3.3]}, "other_reactions": [{"equation": "Si₂Cl₆ → Si₂Cl₅* + Cl*", "doubts": ["Some of these results are doubtful; see the notes after them."], "r²SCAN+rVV10": {"top_eV": -0.01, "reaction_energy_eV": -1.99}, "notes_on_the_results": {"doubts": ["Its reaction energy is that of a lower form of the product, to which no way was calculated."]}}], "notes_on_the_results": {"doubts": ["The search for poses also met a reacted state (Si₂Cl₆ → Si₂Cl₄* + Cl* + Cl*) at about -2.4 eV in r²SCAN+rVV10, below the bound molecule and every product on the surface that is given. No path to it is given, so the molecule may be held more firmly than these values and rates suggest."]}}, "SiOCH": {"cell": "1.45 nm², 109 atoms before the gas, 1×1 k-points and 540 eV", "whole_molecule": {"held_by": "1 hydrogen bond between its Cl and the face's H", "shortest_distances_Å": {"its Cl to the face's H": 2.6}, "bader_charge_of_the_bound_molecule_e": 0.02, "binding_energy_eV": {"r²SCAN+rVV10": -0.54, "rev-vdW-DF2": -0.5, "optB88-vdW": -0.74, "HSE06-D3(BJ)": -0.71, "ωB97M-V": -0.6, "spread": "0.24 eV (44%)"}, "vibrations": "calculated", "desorption": {"log10_rate_constant_per_second": {"r²SCAN+rVV10": [12.7, "at once", "at once"], "rev-vdW-DF2": ["at once", "at once", "at once"], "optB88-vdW": [10.7, 12.1, 12.9], "HSE06-D3(BJ)": [11.0, 12.3, 13.0], "ωB97M-V": [12.2, "at once", "at once"]}}}, "fastest_reaction_by_r²SCAN+rVV10_at_400_C": {"equation": "O–H* + Si₂Cl₆ → O–Si(SiCl₃)Cl₂* + HCl", "sort": "exchange of its Cl with the face's O–H", "lengths_at_its_top_Å": {"O–H, parting": 1.04, "Si–Cl, parting": 2.5, "H–Cl, forming": 1.8, "Si–O, forming": 1.78}, "barrier_eV": {"r²SCAN+rVV10": 0.83, "rev-vdW-DF2": 0.84, "optB88-vdW": 0.89, "HSE06-D3(BJ)": 0.9, "ωB97M-V": 0.89, "spread": "0.07 eV (8%)"}, "top_eV": {"r²SCAN+rVV10": 0.29, "rev-vdW-DF2": 0.34, "optB88-vdW": 0.15, "HSE06-D3(BJ)": 0.19, "ωB97M-V": 0.29, "spread": "0.19 eV (66%)"}, "reaction_energy_with_the_by_product_in_the_gas_eV": {"r²SCAN+rVV10": -0.6, "rev-vdW-DF2": -0.55, "optB88-vdW": -0.77, "HSE06-D3(BJ)": -0.75, "ωB97M-V": -0.69, "spread": "0.22 eV (37%)"}, "desorption_barrier_of_the_by_product_eV": {"r²SCAN+rVV10": 0.15, "rev-vdW-DF2": 0.12, "optB88-vdW": 0.19, "HSE06-D3(BJ)": 0.14, "ωB97M-V": 0.16, "spread": "0.07 eV (47%)"}, "vibrations": "calculated", "log10_prefactor_per_second_at_400_C": 10.9}, "log10_rate_of_the_fastest_reaction_per_site_per_second": {"r²SCAN+rVV10": [-5.0, -4.3, -3.8], "rev-vdW-DF2": [-5.5, -4.7, -4.1], "optB88-vdW": [-3.6, -3.2, -2.9], "HSE06-D3(BJ)": [-4.0, -3.5, -3.2], "ωB97M-V": [-5.0, -4.3, -3.8], "spread": [1.9, 1.5, 1.2]}, "other_reactions": [{"equation": "O–H* + Si₂Cl₆ → O–SiCl₃* + SiHCl₃", "r²SCAN+rVV10": {"top_eV": 1.06, "reaction_energy_with_the_by_product_in_the_gas_eV": -1.46}}]}}, "comparison": {"about": "These are calculated steps on ideal slabs, and no forecast of whether or where a film grows, even where the methods agree. A rule that we built on such steps called 22 of 50 published cases of selective deposition rightly (44%), where always saying “no selectivity” gets 25. What follows comes from the same states as the rates above. The precursor's uptake is how often an empty site gains it for at least a second. Where the bound molecule stays that long, every collision is assumed to count, less any that a calculated saddle before that state turns back. Otherwise it's the collisions times the chance of its likeliest reaction that leaves its central atom there. It has a range where a product can fall back or carry that atom off, or where the whole molecule, if it ignored its neighbours, would fill most sites but leaves within a second, as the further step that uses that state up takes a second or no time. Where r²SCAN+rVV10 has a by-product leave within that second, its calculated exit is the further step, and gives no range.", "log10_of_the_precursor's_uptake_on_Cu(111)_over_that_on_SiOCH": {"r²SCAN+rVV10": [4.2, 3.6, 3.0], "rev-vdW-DF2": [2.0, 1.8, "0.0 to 1.9"], "optB88-vdW": [1.4, 1.2, "-0.7 to 1.5"], "spread": [2.8, 2.4, 3.7]}, "at_400_C": "By r²SCAN+rVV10, on Cu(111) the precursor is taken up by reacting (Si₂Cl₆ → Si(SiCl₃)Cl₂* + Cl*), at about 10^-1 s⁻¹. On Cu(111) a reaction whose path wasn't found could be faster. On SiOCH the precursor is taken up by reacting (O–H* + Si₂Cl₆ → O–Si(SiCl₃)Cl₂* + HCl), at about 10^-4 s⁻¹. Its calculated uptake is at least tenfold faster on Cu(111) by all 3 methods."}, "run_times": {"about": "Measured hours of all the calculations that this pair draws on, most of which other records share. A card is a GPU.", "programs": ["dft", "dft", "PET-MAD-S 1.6.0", "simple-dftd3 1.7"], "r²SCAN+rVV10": {"core_hours": 218.84}, "rev-vdW-DF2": {"core_hours": 20.23}, "optB88-vdW": {"core_hours": 23.48}, "HSE06-D3(BJ)": {"core_hours": 20.85}, "ωB97M-V": {"core_hours": 54.9, "card_hours": 0.01}, "searches, and other runs": {"core_hours": 110.4, "card_hours": 0.08}}}